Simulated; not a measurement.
{"formula": "W2Ru6B", "space_group": "Fm-3m", "property": "relaxed structure and formation energy", "method": {"name": "r²SCAN", "program": "dft", "known_error": "On alloys and other crystals with few anions or none in our tests, it missed measured formation enthalpies by 0.05 eV per atom and volumes by 1.5% on average. Its competing phases and elements may have used any of our builds. Put on one zero, their energies agreed within 0.13 meV per atom in nine of ten, but about one magnetic run in fifty ended in another state."}, "notes": ["A learned potential took the relaxation's first steps, and DFT finished it. No distortion of lower symmetry was looked for, except any that an order of spins or orbitals brings, so the crystal may be unstable against one.", "The values with spin–orbit coupling rest on a further run, with no atom moved. All the others leave it out.", "The hull is built from a list of measured and predicted phases of these elements, in the same method. Most of those were relaxed by a learned potential and then loosely by DFT, which in a few left the potential's cell as it was.", "In our tests the cohesive energies of 22 transition metals missed by 0.4 eV per atom on average, and a compound carries its elements' errors in proportion.", "The states at the Fermi level are averaged over about 0.1 eV.", "The formation energy is relative to bcc W, hcp Ru and α-rhombohedral B.", "Our list of phases has no other structure of this formula, so none was compared."], "structure": {"cell": {"a": 7.826}, "sites": [["W", "8c", 0.25, 0.25, 0.25], ["Ru", "24e", 0.2585, 0, 0], ["B", "4a", 0, 0, 0]], "relaxed_in": "r²SCAN", "before_relaxation": {"source": "a calculated one from the Alexandria database", "space_group": "Fm-3m", "cell": {"a": 7.895}, "sites": [["W", "8c", 0.25, 0.25, 0.25], ["Ru", "24e", 0.2586, 0, 0], ["B", "4a", 0, 0, 0]]}}, "values": {"formation_energy_eV_per_atom": -0.108, "energy_above_hull_meV_per_atom": 20, "cohesive_energy_eV_per_atom": 6.76, "band_gap_eV": 0.0, "states_at_fermi_level_per_eV_per_atom": 0.38, "unenhanced_sommerfeld_coefficient_mJ_per_K2_per_mol_of_atoms": 0.9, "density_g_per_cm3": 13.65, "volume_Å3_per_atom": 13.31, "magnetic_order": "none", "formation_energy_with_spin_orbit_eV_per_atom": -0.102, "band_gap_with_spin_orbit_eV": 0.0, "states_at_fermi_level_with_spin_orbit_per_eV_per_atom": 0.38, "dimensions_of_bonding": 3, "is_polar": false, "nearest_neighbours_Å": {"Ru–B": 2.02, "W–Ru": 2.77}, "neighbours": {"W": "12 Ru at 2.77 Å [cuboctahedron]", "Ru": "1 B at 2.02 Å, 8 Ru (4 at 2.67 and 4 at 2.86 Å) and 4 W at 2.77 Å", "B": "6 Ru at 2.02 Å [BRu₆ octahedron]"}, "shortest_distances_of_other_pairs_Å": {"W–W": 3.91}, "lowest_mixture_of_other_formulas": [{"formula": "W3Ru13", "space_group": "P-6m2", "share_of_atoms": 0.444, "formation_energy_eV_per_atom": -0.052, "structure_is_from": "our own calculations"}, {"formula": "WRu2B", "space_group": "C2/m", "share_of_atoms": 0.444, "formation_energy_eV_per_atom": -0.222, "structure_is_from": "our own calculations"}, {"formula": "WRu3", "space_group": "P6_3/mmc", "share_of_atoms": 0.111, "formation_energy_eV_per_atom": -0.051, "structure_is_from": "the Materials Project"}], "energy_above_that_mixture_meV_per_atom": 20}, "notes_on_the_results": {"notes": ["No lower state came from starting with parallel spins."]}, "run_times": {"relaxation_and_ground_state": ["The learned potential PET-MAD, first guess at the structure, which DFT may not use (9 atoms): 13 s on 4 vCPUs (Intel Xeon).", "r²SCAN single point, 5 runs (9 atoms): from 6 s (7×7×7 k-mesh, light settings) to 10 s (9×9×9 k-mesh) on 4 vCPUs (AMD EPYC), summing to 44 s.", "r²SCAN relaxation (9 atoms, 7×7×7 k-mesh, 5 steps): 13 s on 4 vCPUs (AMD EPYC).", "r²SCAN single point with band energies (9 atoms, 7×7×7 k-mesh, bands at 72 k-points): 12 s on 4 vCPUs (AMD EPYC).", "r²SCAN single point with density of states (9 atoms, 6×6×6 k-mesh, 12×12×12 k-mesh for the density of states): 12 s on 4 vCPUs (AMD EPYC).", "r²SCAN+SOC single point with density of states (9 atoms, 6×6×6 k-mesh, 12×12×12 k-mesh for the density of states): 17 s on 16 vCPUs (AMD EPYC).", "Together these used 11 vCPU-minutes."]}}